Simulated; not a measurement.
{"formula": "Pb3Bi2S6", "space_group": "C2/m", "property": "refractive index and optical absorption", "method": {"name": "r²SCAN with spin–orbit coupling, by independent particles, with the shift that would give HSE06's gap without the coupling, and without excitons, local fields or phonons", "program": "dft", "known_error": "In our tests it missed 15 measured gaps of compounds of Tl, Pb or Bi by 0.4 eV on average, mostly too low, and eight refractive indices were 4% too high."}, "notes": ["Each transition is smeared by 0.1 eV, which limits how well an onset is placed.", "The remaining notes are on the crystal's structure and ground state.", "The ground state's two gaps alone don't show whether spin–orbit coupling has inverted the bands.", "Without spin–orbit coupling, the gap in r²SCAN+rVV10 of a compound of Pb, Bi or Po can be far wider than the real one, as it is in PbTe and Bi₂Te₃.", "With spin–orbit coupling a gap in r²SCAN+rVV10 is usually too narrow, unless the bands are inverted, so it needn't be nearer the real one than the gap without."], "values": {"refractive_index_at_long_wavelengths": 3.89, "electronic_permittivity": 15.1, "refractive_index_at_589_nm": 4.49, "refractive_index_at_589_nm_by_polarisation": {"nearly perpendicular to the ab plane": 4.21, "along b": 4.65, "at 5° from a": 4.62}, "birefringence_at_long_wavelengths": 0.571, "birefringence_at_589_nm": 0.441, "abbe_number": null, "onset_of_direct_absorption_at_1_per_μm_eV": 0.87, "onset_above_band_gap_eV": 0.36, "onset_of_direct_absorption_at_10_per_μm_eV": 1.58, "direct_absorption_at_589_nm_per_μm": 29, "efficiency_of_an_ideal_solar_cell_0.5_μm_thick_by_direct_absorption_percent": 12.0}, "structure": {"cell": {"a": 13.523, "b": 4.074, "c": 20.939, "beta": 92.71}, "sites": [["Pb", "4i", 0.0775, 0, 0.3643], ["Pb", "4i", 0.1742, 0, 0.7639], ["Pb", "4i", 0.3643, 0, 0.0456], ["Bi", "4i", 0.0959, 0, 0.1352], ["Bi", "4i", 0.3589, 0, 0.4506], ["S", "2a", 0, 0, 0], ["S", "2c", 0, 0, 0.5], ["S", "4i", 0.1829, 0, 0.2504], ["S", "4i", 0.266, 0, 0.8977], ["S", "4i", 0.2697, 0, 0.5822], ["S", "4i", 0.4356, 0, 0.3358], ["S", "4i", 0.464, 0, 0.1637]], "relaxed_in": "r²SCAN+rVV10", "starting_structure": "a calculated one from the Materials Project"}, "ground_state": {"method": "r²SCAN+rVV10", "program": "dft", "energy_above_hull_meV_per_atom": 4, "magnetic_order": "none"}, "notes_on_the_results": {"notes": ["Every transition is moved up by 0.22 eV, which without the coupling would make the least direct gap 1.01 eV, as in HSE06. The coupling narrows r²SCAN's least direct gap by 0.51 eV, to 0.28 eV, which the shift makes 0.50 eV. It narrows r²SCAN's band gap by 0.51 eV, and the same change turns the 1.01 eV in HSE06 into 0.50 eV.", "Direct absorption that is under 1 per μm, but can still matter in a thick piece, begins at the least direct gap of 0.50 eV.", "Some polarisation reaches 1 per μm at 0.84 eV, and at 1.27 eV all of them do, a spread of 0.43 eV. The first polarisation lies along b and the last along c, 90° apart.", "Up to 8 eV, the mean ε₂, smoothed, has a peak of 22 at 3.0 eV.", "Light of 589 nm lies above the direct gap, so the index there is the real part of a complex one, which we haven't tested and which can change fast with the wavelength. The mean index doesn't rise from 656 nm to 486, where it is 4.59 and 4.36, so it has no Abbe number.", "Sunlight (AM1.5G) offers 66.7 mA/cm² above the band gap of 0.50 eV, of which a film 500 nm thick on a mirror, with no reflection at its front, absorbs 54.3. With only the radiative loss of a perfect absorber with that gap, a film's efficiency would be 12.0%.", "Without the coupling, by the same functional and shift, absorption would reach 1 per μm at 1.64 eV, which is 0.63 eV above its band gap of 1.01 eV; the spread between polarisations would be 0.29 eV; at 589 nm the absorption would be 9.5 per μm and the index 4.50; a film's efficiency would be 18.6%."]}, "run_times": {"this_property": ["r²SCAN single point (22 atoms, 24 k-points): 20 s on 4 vCPUs (AMD EPYC).", "r²SCAN single point (22 atoms, 80 k-points): 15 s on 16 vCPUs (AMD EPYC).", "r²SCAN single point with band energies, 2 runs (22 atoms, 48 k-points): 11 s (bands at 6 k-points) and 19 s (bands at 77 k-points) on 16 vCPUs (AMD EPYC).", "HSE06 single point with band energies (22 atoms, 20 k-points, bands at 5 k-points): 73 s on 32 vCPUs (AMD EPYC).", "r²SCAN+SOC single point with band energies (22 atoms, 40 k-points, with a search for the band edges over many further k-points): 37 s on 16 vCPUs (AMD EPYC).", "r²SCAN+SOC ground state and band symmetries (22 atoms, 72 k-points): 3.8 min on 16 vCPUs (AMD EPYC).", "r²SCAN+SOC single point with independent-particle optics (22 atoms, 54 k-points, 432-point k-mesh for the optics, 208 empty bands): 65 min on 32 vCPUs (AMD EPYC).", "r²SCAN single point with independent-particle optics, 2 runs (22 atoms, 104 empty bands): 4.9 min (54 k-points, 432-point k-mesh for the optics) and 21 min (80 k-points) on 16 vCPUs (AMD EPYC).", "Together these used 44 vCPU-hours."]}}